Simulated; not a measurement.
{"formula": "K2TcI4Br2", "space_group": "C2/m", "property": "electric field gradients and quadrupole couplings", "method": {"name": "r²SCAN+rVV10", "program": "dft", "known_error": "In our tests on 74 crystals, none a known magnet or with a U, 83 quadrupole couplings lay typically 10% from the measured ones, but small ones can be far off, and in four salts with nearly degenerate d orbitals Fe's Mössbauer splittings were mostly 1.6 to 3 times too large."}, "notes": ["The gradients are for atoms at rest. Vzz is the tensor's principal value of largest size. A coupling is the size of eQVzz/h, for the isotope's tabulated quadrupole moment Q (Stone, IAEA, INDC(NDS)-0833, 2021). A site's number counts its element's sites in the structure's order.", "Spin–orbit coupling is left out, which can move the gradients at and beside I. In our tests it moved some heavy elements' by next to nothing, and Bi's in Bi₂Se₃ by over half.", "The gradients are those of the magnetic state, whose order, uneven filling of the orbitals or slight distortion can give a site a gradient or an asymmetry that the structure's symmetry forbids. Where it makes a site's atoms differ, the largest is given. An NQR line leaves out the hyperfine field of that order, which would split it.", "The remaining notes are on the crystal's structure and ground state.", "Without a U, the gap in r²SCAN+rVV10 of a compound with moments on an open d shell can be several times too narrow.", "r²SCAN+rVV10 can choose the wrong magnetic order, or give one to a crystal that really has none."], "values": {"sites": {"K": {"Vzz_1e21_V_per_m2": 0.47, "asymmetry": 0.64, "isotope": "39K", "quadrupole_coupling_size_MHz": 0.678, "highest_NQR_line_MHz": 0.361}, "Tc": {"Vzz_1e21_V_per_m2": 2.26, "asymmetry": 0.59, "isotope": "99Tc", "quadrupole_coupling_size_MHz": 7.05, "highest_NQR_line_MHz": 1.14}, "I1": {"Vzz_1e21_V_per_m2": 46.3, "asymmetry": 0.03, "isotope": "127I", "quadrupole_coupling_size_MHz": 769, "highest_NQR_line_MHz": 231}, "I2": {"Vzz_1e21_V_per_m2": 46.9, "asymmetry": 0.14, "isotope": "127I", "quadrupole_coupling_size_MHz": 780, "highest_NQR_line_MHz": 233}, "Br": {"Vzz_1e21_V_per_m2": 31.3, "asymmetry": 0.07, "Vzz_axis": "towards a neighbouring Tc", "isotope": "79Br", "quadrupole_coupling_size_MHz": 234, "highest_NQR_line_MHz": 117}}}, "structure": {"cell": {"a": 10.25, "b": 11.453, "c": 7.442, "beta": 133.24}, "sites": [["K", "4h", 0, 0.226, 0.5], ["Tc", "2a", 0, 0, 0], ["I", "4g", 0, 0.2401, 0], ["I", "4i", 0.2984, 0, 0.4941], ["Br", "4i", 0.1937, 0, 0.9049]], "relaxed_in": "r²SCAN+rVV10", "starting_structure": "a calculated one from the Alexandria database"}, "ground_state": {"method": "r²SCAN+rVV10", "program": "dft", "energy_above_hull_meV_per_atom": 6, "magnetic_order": "antiferromagnetic"}, "notes_on_the_results": {"notes": ["By Löwdin's projections, Br's p orbital along the axis of Vzz holds 1.62 electrons, and the two across it 1.91 each on average. These counts move charge from anions to cations, so they compare only between sites with like neighbours, and to about 0.03 electron. In our tests such counts followed large changes of a gradient, but not always those of about 10%."]}, "run_times": {"this_property": ["r²SCAN+rVV10 single point with electric field gradients (18 atoms, 64 k-points, spin-polarised): 55 s on 16 vCPUs (Intel Xeon).", "r²SCAN+rVV10 single point (18 atoms, 64 k-points, spin-polarised): 82 s on 16 vCPUs (Intel Xeon).", "Together these used 37 vCPU-minutes."]}}